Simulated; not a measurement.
{"formula": "In2GaBr3", "space_group": "Immm", "property": "electric field gradients and quadrupole couplings", "method": {"name": "r²SCAN+rVV10", "program": "dft", "known_error": "In our tests on 74 crystals, 83 quadrupole couplings of various elements lay typically 10% from the measured ones, and within 25% four times in five, though small ones can be far off."}, "notes": ["The gradients are for atoms at rest. Vzz is the tensor's principal value of largest size. A coupling is the size of eQVzz/h, for the isotope's tabulated quadrupole moment Q (Stone, IAEA, INDC(NDS)-0833, 2021). A site's number counts its element's sites in the structure's order.", "Spin–orbit coupling is left out, which can move the gradients at and beside In. In our tests it moved some heavy elements' by next to nothing, and Bi's in Bi₂Se₃ by over half.", "The remaining notes are on the crystal's structure and ground state.", "The gap of a halide in r²SCAN+rVV10 is typically 25 to 35% too narrow, by our tests."], "caution": "Some of these results are doubtful; see the notes after them.", "structure": {"cell": {"a": 4.458, "b": 6.435, "c": 13.919}, "sites": [["In", "4i", 0, 0, 0.3316], ["Ga", "2a", 0, 0, 0], ["Br", "2d", 0.5, 0, 0.5], ["Br", "4j", 0.5, 0, 0.1537]], "relaxed_in": "r²SCAN+rVV10", "starting_structure": "a calculated one from the Alexandria database"}, "values": {"sites": {"In": {"Vzz_1e21_V_per_m2": 1.17, "asymmetry": 0.85, "isotope": "115In", "quadrupole_coupling_size_MHz": 21.9, "highest_NQR_line_MHz": 3.42}, "Ga": {"Vzz_1e21_V_per_m2": 1.52, "asymmetry": 0.23, "isotope": "69Ga", "quadrupole_coupling_size_MHz": 6.29, "highest_NQR_line_MHz": 3.17}, "Br1": {"Vzz_1e21_V_per_m2": 1.11, "asymmetry": 0.65, "Vzz_axis": "along c", "isotope": "79Br", "quadrupole_coupling_size_MHz": 8.26, "highest_NQR_line_MHz": 4.41}, "Br2": {"Vzz_1e21_V_per_m2": -0.42, "asymmetry": 0.74, "Vzz_axis": "along a", "isotope": "79Br", "quadrupole_coupling_size_MHz": 3.13, "highest_NQR_line_MHz": 1.7}}}, "ground_state": {"method": "r²SCAN+rVV10", "program": "dft", "energy_above_hull_meV_per_atom": 122, "magnetic_order": "none"}, "notes_on_the_results": {"notes": ["By Löwdin's projections, Br1's p orbital along the axis of Vzz holds 1.76 electrons, and the two across it 1.78 each on average; Br2's p orbital along the axis of Vzz holds 1.77 electrons, and the two across it 1.77 each on average. These counts move charge from anions to cations, so they compare only between sites with like neighbours, and to about 0.03 electron. In our tests an imbalance of under 0.2 electron followed the gradient poorly.", "Where the asymmetry is near 1, Vzz's sign and axis say little."]}, "run_times": {"this_property": ["r²SCAN+rVV10 single point with electric field gradients (6 atoms, 192 k-points): 21 s on 4 vCPUs (Intel Xeon).", "r²SCAN+rVV10 single point (6 atoms, 192 k-points): 18 s on 4 vCPUs (Intel Xeon).", "Together these used 2.6 vCPU-minutes."]}}